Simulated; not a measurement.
{"formula": "SrLaPt2As2", "space_group": "P-3m1", "property": "electron–phonon coupling and superconductivity", "method": {"name": "Harmonic phonons and their coupling to the electrons by linear response in r²SCAN, without spin–orbit coupling, and then the isotropic Eliashberg equations, with an assumed μ* of 0.13, the conventional value (arXiv:cond-mat/9604124), which we take at the phonons' root mean square energy", "program": "dft", "known_error": "In our tests on 39 superconductors it gave 0.3 to 5.5 times the measured transition temperature, and typically 1.3 times, on 20 its λ was typically 1.5 times the value inferred from experiment, and a few metals that hardly superconduct, or don't, got transitions of up to 12 K."}, "notes": ["The mesh of phonons stands for a supercell 11 Å wide. The electrons' smearing of 0.4 eV, with which the phonons were calculated, can hide a weak charge-density wave. For the sums over the Fermi surface, the phonons and their coupling were interpolated onto a much denser mesh.", "Spin–orbit coupling is left out, which may matter with Pt.", "A transition temperature of zero means that none was found down to 0.1 K."], "caution": "Some of these results are doubtful; see the notes after them.", "values": {"electron_phonon_coupling_lambda": 0.3, "lambda_by_the_element_that_moves": {"Sr": 0.03, "La": 0.04, "Pt": 0.13, "As": 0.1}, "three_lowest_branches_share_of_lambda_percent": 34, "most_strongly_coupled_share_of_the_zone_that_gives_half_of_lambda_percent": 30, "superconducting_temperature_K": 0.0, "superconducting_temperature_at_other_mu_star_K": {"0.10": 0, "0.16": 0}, "superconducting_temperature_anisotropic_K": 0.0, "sommerfeld_coefficient_with_phonon_enhancement_mJ_per_K2_per_mol_of_formula_units": 3.8, "states_of_both_spins_at_fermi_level_per_eV_per_atom": 0.2, "plasma_energy_eV": 3.6, "root_mean_square_fermi_speed_1e6_m_per_s": 0.76, "coupling_weighted_logarithmic_mean_phonon_energy_meV": 10, "coupling_weighted_root_mean_square_phonon_energy_meV": 14, "lambda_times_mean_square_phonon_energy_meV2": 62, "phonon_energy_below_which_half_of_lambda_lies_meV": 9.4, "highest_phonon_energy_meV": 28}, "structure": {"cell": {"a": 4.32, "c": 8.593}, "sites": [["Sr", "1a", 0, 0, 0], ["La", "1b", 0, 0, 0.5], ["Pt", "2d", "1/3", "2/3", 0.2592], ["As", "2d", "1/3", "2/3", 0.7429]], "relaxed_in": "r²SCAN", "starting_structure": "a calculated one from the Alexandria database"}, "ground_state": {"method": "r²SCAN", "program": "dft", "energy_above_hull_meV_per_atom": 0, "magnetic_order": "none"}, "notes_on_the_results": {"notes": ["With an eighth of the points on the mesh for the Fermi surface, λ comes out within 1%. The full mesh's density of states is within 3% of the converged one. The phonons' own mesh wasn't refined. The phonons were calculated directly at none of the wavevectors that would double the primitive cell, so an instability there could be missed."]}, "run_times": {"this_property": ["r²SCAN single point, 2 runs (6 atoms): 9 s (81 k-points) and 11 s (882 k-points) on 4 vCPUs.", "r²SCAN relaxation (6 atoms, 375 k-points, 2 steps): 20 s on 4 vCPUs (Intel Xeon).", "r²SCAN DFPT electron–phonon coupling with its ground state, Boltzmann resistivity and Eliashberg equations (6 atoms, 243 k-points, 9-point q-mesh, 4,608-point fine k- and q-mesh): 20 min on 60 vCPUs (Intel Xeon).", "Together these used 20 vCPU-hours."]}}